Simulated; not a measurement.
{"formula": "Y2Ni3Ga4Al", "space_group": "P-4m2", "property": "optical response and colour of a metal", "method": {"name": "r²SCAN", "program": "dft", "known_error": "In our tests on 21 metals, its reflectance near 633 nm missed the measured one by 4 percentage points in the median, but by 19 to 28 in copper, TiN and AuAl₂, and in an earlier test by 38 in VN."}, "notes": ["The spectrum is that of independent particles, without local fields or spin–orbit coupling. The free electrons' damping isn't calculated, but taken as 0.1 eV. The transitions between bands are smeared by 0.1 eV, and their lifetimes, which would smooth peaks and dips, are left out.", "A reflectance is a flat surface's at normal incidence, and the colour is that of its mirror reflection in daylight. They and ε are means over polarisations. The film is free-standing and has that mean ε, and the sunlight is AM1.5G. The sphere is far smaller than the wavelength, and a value for a range is a mean over photon energy.", "The lowest plasmon is taken as the first energy at which ε₁ rises through zero with an ε₂ under 2, or under 5 if that zero is sharp. The strongest peak of energy loss can lie far higher. Over 8 eV ε₁ often grazes zero, so the plasmon can be many eV wide, and another zero could have counted. Its energy hasn't been tested against measurement."], "values": {"unscreened_plasma_energy_of_free_electrons_eV": 4.71, "least_unscreened_plasma_energy_over_polarisations_eV": 2.76, "polarisation_of_plasmon_and_onset": "across c", "lowest_plasmon_eV": 14.46, "interband_onset_eV": null, "reflectance_percent": {"450 nm": 44, "550 nm": 49, "633 nm": 58, "650 nm": 60}, "permittivity_at_633_nm": {"ε1": -6.0, "ε2": 14}, "interband_ε2": {"0.5 eV": 69, "0.75 eV": 45, "1 eV": 28, "1.25 eV": 21, "1.5 eV": 17, "2 eV": 13, "3 eV": 11, "5 eV": 9.3}, "plasmonic_quality_−ε1/ε2_at_633_nm": 0.44, "colour_CIELAB": {"L*": 76, "a*": 5, "b*": 6, "C*": 8}, "sunlight_absorbed_by_an_opaque_piece_percent": 39, "daylight_through_a_10_nm_film_percent": 35, "width_of_hyperbolic_range_eV": 0.0, "absorption_of_a_small_sphere_in_water_um2_per_um3": {"400 to 700 nm": 21, "700 to 1350 nm": 6.2}, "mean_interband_ε2_from_800_to_2500_nm": 33}, "structure": {"cell": {"a": 4.014, "c": 10.28}, "sites": [["Y", "2g", 0, 0.5, 0.2593], ["Ni", "1a", 0, 0, 0], ["Ni", "2g", 0, 0.5, 0.6265], ["Ga", "1c", 0.5, 0.5, 0.5], ["Ga", "1d", 0, 0, 0.5], ["Ga", "2g", 0, 0.5, 0.8533], ["Al", "1b", 0.5, 0.5, 0]], "relaxed_in": "r²SCAN", "starting_structure": "a calculated one from the Alexandria database"}, "ground_state": {"method": "r²SCAN", "program": "dft", "energy_above_hull_meV_per_atom": 84, "magnetic_order": "none"}, "notes_on_the_results": {"notes": ["The free electrons' plasma energy is 4.71 eV (5.4 across c and 2.8 along c). The plasmon is given for light polarised across c, where the crystal conducts best. That polarisation's ε₁ first rises through zero at 2.93 eV, but with an ε₂ of 9.8 that is too damped to count as a plasmon. The lowest zero that is sharp, or has little loss, is the plasmon at 14.46 eV.", "For light polarised across c, the ε₂ of the transitions between bands is already over 1 at 0.3 eV, the lowest energy that is looked at, so no onset is given. A clear window, in which it stays under 1 just above the plasmon, is looked for only where the plasmon lies under 5 eV.", "At 633 nm, depending on the polarisation, it reflects 57% across c and 60% along c, a contrast of 3 points.", "The absorption of a small sphere of it in water has no strong, clear peak between 0.5 and 5 eV, but rises to 53 μm² per μm³ by 5 eV. The sphere's plasmon needs ε₁ near −3.5 and a small ε₂.", "From 3.06 eV to 4.00 eV, ε₁ is negative for one polarisation and positive for another, and that is the widest of several such stretches. But to count as hyperbolic it has to be larger in size than ε₂ in both, and no such range is 0.05 eV wide. Within that stretch it comes nearest at 3.67 eV, where ε is 1.2 + 9.8i across c and −1.2 + 10i along c."]}, "run_times": {"this_property": ["r²SCAN single point with independent-particle optics (10 atoms, 384 k-points, 192-point k-mesh for the optics, 144 bands, k·p interpolation between the k-points): 2.2 min on 4 vCPUs (Intel Xeon)."]}}